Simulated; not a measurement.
{"formula": "CuSb2F12", "space_group": "P-1", "property": "surface energy and band edges", "of": {"face": "(1 0 0)", "termination": "F, with F at 1.56 Å beneath it as cut"}, "method": {"name": "r²SCAN+rVV10 on a slab, with HSE06 for the band edges that are marked so", "program": "dft", "known_error": "Magnets with a gap are untested, and on ten faces of other crystals ionisation energies were on average 0.8 eV too low in r²SCAN and 0.4 eV off in HSE06, and up to 1.7 and 1.1 too low."}, "notes": ["The slab was started in the crystal's magnetic order, and no other was tried at the face.", "Layers, chains or molecules can stay where the learned potential left them, with forces under the limit, so the outer atoms' moves are unsure.", "The moments are sizes, for each element's outermost atoms, however deep those lie. Each is within a sphere whose radius is about 0.4 of its atom's shortest bond, so a change in that bond at the face changes the value by that alone.", "The cut isn't flat, but goes round some atoms.", "The cut breaks 4.6 Cu–F (2.19 Å) bonds per nm², for the two new faces together.", "The slab's atoms weren't shaken in DFT, so any distortion that orders the orbitals at the face may have been missed. In our tests with a U on six faces whose ions have a choice of orbitals, shaking lowered two surface energies, by 12 and 23%.", "The slab is bare and stoichiometric. A learned potential (PET-OMat) chose its cut and starting positions, from which r²SCAN+rVV10 relaxed it, with its middle held. A reconstruction may have been missed.", "The values leave out spin–orbit coupling.", "The remaining notes are on the crystal's structure and ground state.", "Without a U, the gap in r²SCAN+rVV10 of a compound with moments on an open d shell can be several times too narrow.", "r²SCAN+rVV10 can choose the wrong magnetic order, or give one to a crystal that really has none."], "structure": {"cell": {"a": 4.925, "b": 5.277, "c": 8.494, "alpha": 75.34, "beta": 88.61, "gamma": 63.9}, "sites": [["Cu", "1a", 0, 0, 0], ["Sb", "2i", 0.2257, 0.5126, 0.7313], ["F", "2i", 0.1914, 0.2591, 0.2783], ["F", "2i", 0.1915, 0.2524, 0.9382], ["F", "2i", 0.1945, 0.2552, 0.6271], ["F", "2i", 0.2644, 0.7372, 0.8751], ["F", "2i", 0.2952, 0.7491, 0.5501], ["F", "2i", 0.3502, 0.7251, 0.2062]], "relaxed_in": "r²SCAN+rVV10", "starting_structure": "a guess, made by putting other elements into another crystal's structure, and relaxing or resizing it with learned potentials", "slab": {"atoms": 150, "thickness_A": 22.0, "surface_cell": {"a": 8.49, "b": 10.55, "gamma": 104.7}}}, "values": {"surface_energy_J_per_m2": 0.26, "ionisation_energy_eV": 9.32, "electron_affinity_eV": 8.09, "ionisation_energy_hse06_eV": 11.41, "electron_affinity_hse06_eV": 6.69, "gap_at_face_eV": 1.23, "tensile_surface_stress_averaged_over_directions_N_per_m": 0.2, "outer_atoms_move_out_from_slab_middle_A": {"F": 0.05}, "moment_within_spheres_of_topmost_atoms_μB": {"Cu": 0.79}, "their_moment_within_spheres_in_the_crystal_μB": {"Cu": 0.8}}, "ground_state": {"method": "r²SCAN+rVV10", "program": "dft", "energy_above_hull_meV_per_atom": 0, "magnetic_order": "antiferromagnetic"}, "run_times": {"this_property": ["The learned potential PET-OMat, first guess at the structure, which DFT may not use (30 atoms): 9 s on 4 vCPUs (Intel Xeon).", "The learned potential PET-OMat, screening and relaxations of candidate slabs, 4 runs: from 2.9 min (at most 96 atoms, 1 face) to 12 min (at most 96 atoms, 12 faces) on 16 vCPUs, summing to 26 min.", "r²SCAN+rVV10 relaxation in a fixed cell, 8 runs (spin-polarised, cell with vacuum): from 35 s (60 atoms, 6 k-points, 5 steps) to 4.8 min (150 atoms, 4 k-points, 7 steps) on 16 vCPUs, summing to 20 min.", "r²SCAN+rVV10 single point, 15 runs (spin-polarised): from 11 s (30 atoms, 36 k-points) to 3.3 min (150 atoms, 9 k-points, cell with vacuum) on 16 vCPUs, summing to 17 min.", "r²SCAN+rVV10 single point with band energies, 5 runs (spin-polarised): from 9 s (30 atoms, 24 k-points, bands at 1 k-point) to 8.7 min (150 atoms, 9 k-points, bands at 17 k-points, cell with vacuum) on 16 vCPUs (AMD EPYC), summing to 21 min.", "HSE06 single point with band energies (30 atoms, 24 k-points, bands at 1 k-point, spin-polarised): 87 s on 16 vCPUs (AMD EPYC).", "HSE06 single point, 4 runs (spin-polarised, cell with vacuum): from 3.5 min (60 atoms, 6 k-points) to 7.0 min (90 atoms, 4 k-points) on 16 vCPUs (AMD EPYC), summing to 22 min.", "Together these used 29 vCPU-hours.", "These runs were for 4 cuts of its faces together."]}}